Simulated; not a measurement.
{"formula": "LiNH2", "space_group": "I-4", "property": "quasiparticle band gap", "method": {"name": "G₀W₀ from r²SCAN, without phonons or spin–orbit coupling", "program": "dft", "known_error": "In our tests on 44 semiconductors without heavy atoms, none an oxide, G₀W₀ from r²SCAN missed the measured band gap by 0.15 eV on average, and was more often too wide."}, "notes": ["Excitons absorb light below this gap: by some tens of meV in a covalent semiconductor, by up to several tenths of an eV in an oxide, and by 1 to 4 eV where molecular ions or separate groups, such as NO₂⁻ or VO₄³⁻, hold them.", "The DFT code gives the quasiparticle levels, and our own scripts extrapolate them in plane waves and k-points and interpolate them onto a denser mesh of k-points.", "Coordinates of k are in the reciprocal axes of the conventional cell."], "caution": "The crystal's structure or ground state is in some doubt; see the notes after the results.", "structure": {"cell": {"a": 4.942, "c": 10.257}, "sites": [["Li", "2a", 0, 0, 0], ["Li", "2c", 0, 0.5, 0.25], ["Li", "4e", 0, 0, 0.2435], ["N", "8g", 0.2309, 0.255, 0.1341], ["H", "8g", 0.0836, 0.3325, 0.6248], ["H", "8g", 0.1099, 0.7292, 0.4412]], "relaxed_in": "r²SCAN", "starting_structure": "a measured one, of the deuterated compound, from the Crystallography Open Database"}, "values": {"band_gap_eV": 6.62, "gap_type": "indirect", "valence_top_at": "zone-boundary point k = (0.5, 0.5, 0)", "conduction_bottom_at": "Γ", "least_direct_gap_eV": 6.82, "least_direct_gap_at": "Γ", "numerical_error_eV": 0.07, "quasiparticle_weight_at_valence_top": 0.8, "quasiparticle_weight_at_conduction_bottom": 0.85, "gap_between_the_same_states_in_r²SCAN_eV": 3.88, "gap_between_the_same_states_with_bare_exchange_eV": 12.4}, "ground_state": {"method": "r²SCAN", "program": "dft", "energy_above_hull_meV_per_atom": 0, "band_gap_eV": 3.88, "magnetic_order": "none"}, "notes_on_the_results": {"notes": ["On 64 k-points, with the screening and the empty bands cut off at 100 eV, G₀W₀'s gap is an unconverged 6.23 eV. Extrapolating the mesh, from 16 and 64 points, changes that by −0.01 eV. Extrapolating the basis, by runs with harder PAW files and cutoffs of up to 260 eV on a coarser mesh, and by a remainder that is fitted to higher cutoffs in small cells, changes it by +0.40 eV. The numerical error is about ±0.07 eV, mostly from the basis.", "The remaining notes are on the crystal's structure and ground state.", "Only estimates put some other structures of this formula higher, so one may still be lower. They rest partly on a stored DFT result in the DFT code's r²SCAN+rVV10, shifted by a fit to the scale of the DFT code's r²SCAN, and partly on structures that a learned potential relaxed, and DFT didn't."]}, "run_times": {"this_property": ["G₀W₀@r²SCAN quasiparticle energies with their ground state, 5 runs (16 atoms): from 11 s (16 k-points, 326 bands, 105 eV screening cutoff) to 43 s (16 k-points, 623 bands, 165 eV screening cutoff) on 4 vCPUs, summing to 98 s.", "G₀W₀@r²SCAN quasiparticle energies with their ground state (16 atoms, 16 k-points, 1,213 bands, 260 eV screening cutoff): 54 s on 16 vCPUs (Intel Xeon).", "r²SCAN single point with band energies (16 atoms, 75 k-points, bands at 7 k-points): 5 s on 4 vCPUs (Intel Xeon).", "Together these used 21 vCPU-minutes."]}}